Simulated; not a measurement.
{"material": "Ir₂P on GaN(000-1)", "family": "contacts to nitride semiconductors", "design": {"semiconductor": "GaN", "face": "(000-1)", "contact": "Ir2P"}, "name": "Ir₂P on GaN(000-1)", "semiconductor": "GaN", "semiconductor_face": "(000-1)", "contact": "Ir2P", "contact_structure": "relaxed from COD 1539075", "contact_space_group": "Fm-3m", "spin": "none, so any magnetic order is left out", "terminating_element": null, "segregated_element": null, "method": "Periodic cells of alternating semiconductor and contact, each with two interfaces and its own orientation of the contact, which takes the strain. The learned potential PET-MAD chose each cell's endings and arrangement. Our DFT code then relaxed all but the semiconductor's middle in r²SCAN (PAW, 480 eV). A barrier joins r²SCAN's Fermi level to the bulk's HSE06 band edges through the electrostatic potential in that middle, with spin–orbit coupling in the valence edge. It is the named face's, and the interface energy is the mean of that face's and the opposite one's. The interface energy is against the bulk semiconductor and the strained contact, whose strain energy is the learned potential's, at the chemical potentials given, which are in the middle of any range that is left free, and against the pure element for any added atoms. That with no reservoir has each cell at the potentials that favour it least, of those that the two crystals allow. A relaxation has settled once its forces are under 0.12 eV/Å and the next step promises under 0.03 eV, or once they are under 0.35 eV/Å and two steps have gained under 0.03 eV.", "check_against_measurements": {"summary": "This method failed its comparison with measurements on such contacts. Against published electron barriers of 13 contacts on GaN and AlN, it was 1.16 eV off (root mean square), though studies of n-type and p-type layers differ by more than that among themselves. Within one study, the difference between two contacts was 1.00 eV off, which is worse than the 0.42 eV of predicting none. AlGaN₂, BN, most compounds and interface energies are unchecked. That comparison came before the search was made to favour stoichiometric faces, and a rerun of most of its cases was still worse than predicting none. The calculated gaps of GaN and AlN are 3.15 and 5.61 eV, against a measured 3.43 (Liu et al., MRS Proceedings) and 6.02 (Physical Review B 82, 075208, 2010). So these values are this method's, and aren't known to be a real contact's.", "properties": {}}, "notes": ["on this polar face the barrier is rough, as the potential's slope in the semiconductor's middle is followed in a straight line to the face", "every interface is clean and at 0 K; the search lets the outer 3 to 4 Å of each crystal mix, which for a reactive metal can take up most or all of the contact, as that may be only 11 Å thick", "the search is short and can miss the lowest arrangement, and the barriers have no image lowering or band bending", "the k-mesh is shifted to leave out the zone's centre, so states at a band's very edge aren't sampled; a negative barrier means that the Fermi level lies in the band, and its size is rough", "VASP supplied the band edges' small steps from the k-mesh to the true extrema, and the spin–orbit shift", "in choosing the cells, any more or less N than a stoichiometric face has was priced at whichever end of the semiconductor's range of chemical potentials favours it least", "the search could add or remove outer atoms, so the element that meets the contact needn't be the one that usually ends this face"], "electron_barrier_eV": 1.53, "hole_barrier_eV": 1.62, "hse06_band_gap_eV": 3.15, "interface_energy_J_per_m2": 1.42, "interface_energy_with_no_reservoir_J_per_m2": 1.93, "values_are": "means over the cells", "cells_without_a_result": 0, "barrier_standard_error_eV": 0.19, "barrier_standard_error_is": "from the 0.27 eV by which such a contact's cells usually scatter", "chemical_potentials_against_the_elements_eV": {"Ga": -0.65, "N": -0.65, "Ir": -0.36, "P": -0.71}, "cells": [{"contact_face": "(100)", "contact_strains_percent": [-0.4, -4.2], "area_angstrom2": 44.0, "formula": "Ga45Ir24N45P16", "electron_barrier_eV": 1.54, "hole_barrier_eV": 1.61, "interface_energy_J_per_m2": 1.62, "rough_electron_barrier_at_the_opposite_face_eV": -0.31, "k_mesh": [6, 4, 1], "largest_force_eV_per_angstrom": 0.014, "relaxation_settled": true, "thickest_mixed_layer_angstrom": 0.0, "contact_atoms": 40, "contact_atoms_over_3.6_angstrom_from_the_semiconductors": 27, "structure_from_the_learned_potential": {"lattice_angstrom": [[4.783, 2.761, 0.0], [-6.377, 5.523, 0.0], [1.849, 0.459, 36.804]], "species": ["P", "P", "P", "Ir", "Ir", "Ir", "Ir", "Ir", "Ir", "P", "P", "P", "P", "Ga", "Ga", "Ga", "Ga", "N", "N", "Ga", "N", "N", "N", "Ga", "Ga", "Ga", "Ga", "Ga", "N", "N", "N", "N", "N", "Ga", "Ga", "Ga", "Ga", "Ga", "N", "N", "N", "N", "N", "Ga", "Ga", "Ga", "Ga", "Ga", "N", "N", "N", "N", "N", "Ga", "Ga", "Ga", "Ga", "Ga", "N", "N", "N", "N", "N", "Ga", "Ga", "Ga", "Ga", "Ga", "N", "N", "N", "N", "N", "Ga", "Ga", "Ga", "Ga", "Ga", "N", "N", "N", "N", "N", "Ga", "Ga", "Ga", "Ga", "Ga", "N", "N", "N", "N", "N", "Ga", "Ga", "Ga", "Ga", "Ga", "N", "N", "N", "N", "N", "P", "P", "P", "Ir", "Ir", "Ir", "Ir", "Ir", "Ir", "P", "P", "P", "Ir", "Ir", "Ir", "Ir", "Ir", "Ir", "P", "P", "P", "Ir", "Ir", "Ir", "Ir", "Ir", "Ir"], "cartesian_positions_angstrom": [[-2.116, 3.662, -16.072], [-1.068, 7.369, -16.025], [1.597, 2.756, -16.042], [-1.596, 5.51, -14.649], [-3.982, 4.133, -14.65], [1.086, 0.913, -14.59], [-0.26, 3.226, -14.642], [3.449, 2.278, -14.585], [2.115, 4.597, -14.64], [-3.407, 5.892, -13.302], [0.223, 5.126, -13.326], [-0.266, 0.47, -12.839], [-1.333, 2.308, -12.866], [-3.2, 5.558, -10.863], [0.031, 5.486, -10.868], [-1.608, 2.771, -10.628], [-1.588, 8.264, -10.615], [-1.571, 6.394, -10.151], [-3.217, 3.716, -10.151], [1.597, 2.758, -10.306], [-4.762, 6.424, -10.036], [-0.005, 3.699, -10.043], [3.194, 3.686, -9.964], [-1.591, 6.416, -8.137], [-3.207, 3.691, -8.138], [-0.02, 3.706, -8.037], [-4.767, 6.409, -8.034], [3.207, 3.69, -7.992], [1.582, 2.751, -7.481], [0.003, 5.539, -7.481], [-3.169, 5.51, -7.481], [-1.586, 8.251, -7.474], [-1.615, 2.781, -7.473], [-3.177, 5.517, -5.5], [-1.603, 2.771, -5.489], [0.003, 5.532, -5.5], [0.005, -0.014, -5.489], [1.589, 2.757, -5.485], [-4.779, 6.436, -4.892], [-3.192, 3.683, -4.881], [-1.593, 6.436, -4.881], [3.19, 3.681, -4.896], [-0.002, 3.686, -4.891], [-4.783, 6.443, -2.917], [-3.188, 3.682, -2.917], [-1.594, 6.443, -2.917], [3.188, 3.682, -2.917], [0.0, 3.682, -2.917], [-3.188, 5.522, -2.277], [-1.594, 2.761, -2.277], [0.0, 5.522, -2.277], [0.0, 0.0, -2.277], [1.594, 2.761, -2.277], [-3.188, 5.522, -0.32], [-1.594, 2.761, -0.32], [0.0, 5.522, -0.32], [0.0, 0.0, -0.32], [1.594, 2.761, -0.32], [-4.783, 6.443, 0.32], [-3.188, 3.682, 0.32], [-1.594, 6.443, 0.32], [3.188, 3.682, 0.32], [0.0, 3.682, 0.32], [-4.783, 6.443, 2.277], [-3.188, 3.682, 2.277], [-1.594, 6.443, 2.277], [3.188, 3.682, 2.277], [0.0, 3.682, 2.277], [-3.188, 5.522, 2.917], [-1.594, 2.761, 2.917], [0.0, 5.522, 2.917], [0.0, 0.0, 2.917], [1.594, 2.761, 2.917], [-3.189, 5.525, 4.859], [-1.594, 2.768, 4.871], [-0.004, 5.532, 4.867], [0.005, -0.005, 4.867], [1.598, 2.762, 4.871], [-4.776, 6.431, 5.516], [-3.197, 3.697, 5.515], [-1.608, 6.437, 5.536], [3.201, 3.68, 5.489], [0.003, 3.696, 5.489], [-3.198, 3.702, 7.462], [-4.773, 6.43, 7.463], [-1.603, 6.441, 7.488], [0.001, 3.7, 7.438], [3.201, 3.678, 7.438], [-1.608, 2.775, 8.005], [1.596, 2.748, 8.007], [-0.003, 5.557, 8.117], [-6.352, 5.508, 8.118], [-3.195, 5.522, 8.244], [1.598, 2.897, 9.943], [-1.479, 2.704, 9.94], [0.008, 5.444, 10.066], [-0.07, 0.055, 10.066], [-3.232, 5.501, 10.209], [-0.005, 3.668, 10.517], [3.17, 3.692, 10.518], [1.514, 1.046, 10.788], [-3.123, 3.553, 10.783], [-1.591, 6.451, 10.831], [1.201, 1.58, 12.418], [-2.818, 3.014, 12.414], [-1.591, 6.453, 12.541], [-0.808, 2.298, 13.472], [1.583, 3.679, 13.478], [-2.128, 4.619, 13.834], [-3.445, 6.9, 13.846], [-5.856, 5.511, 13.852], [0.243, 5.986, 13.843], [-0.213, 4.024, 15.033], [3.375, 3.336, 15.036], [-3.993, 5.063, 15.308], [-2.108, 4.592, 16.599], [1.584, 3.674, 16.496], [-5.874, 5.522, 16.624], [-0.804, 2.294, 16.497], [-3.453, 6.921, 16.621], [0.251, 5.955, 16.602], [-1.601, 6.438, 17.995], [-2.669, 2.763, 17.934], [1.062, 1.826, 17.955], [0.262, 5.976, 19.367], [-0.806, 2.29, 19.332], [-3.461, 6.896, 19.404], [1.592, 3.676, 19.331], [-5.852, 5.516, 19.406], [-2.136, 4.591, 19.365]]}, "structure_relaxed_in_r2scan": {"lattice_angstrom": [[4.783, 2.761, 0.0], [-6.377, 5.523, 0.0], [1.851, 0.456, 36.914]], "species": ["P", "P", "P", "Ir", "Ir", "Ir", "Ir", "Ir", "Ir", "P", "P", "P", "P", "Ga", "Ga", "Ga", "Ga", "N", "N", "Ga", "N", "N", "N", "Ga", "Ga", "Ga", "Ga", "Ga", "N", "N", "N", "N", "N", "Ga", "Ga", "Ga", "Ga", "Ga", "N", "N", "N", "N", "N", "Ga", "Ga", "Ga", "Ga", "Ga", "N", "N", "N", "N", "N", "Ga", "Ga", "Ga", "Ga", "Ga", "N", "N", "N", "N", "N", "Ga", "Ga", "Ga", "Ga", "Ga", "N", "N", "N", "N", "N", "Ga", "Ga", "Ga", "Ga", "Ga", "N", "N", "N", "N", "N", "Ga", "Ga", "Ga", "Ga", "Ga", "N", "N", "N", "N", "N", "Ga", "Ga", "Ga", "Ga", "Ga", "N", "N", "N", "N", "N", "P", "P", "P", "Ir", "Ir", "Ir", "Ir", "Ir", "Ir", "P", "P", "P", "Ir", "Ir", "Ir", "Ir", "Ir", "Ir", "P", "P", "P", "Ir", "Ir", "Ir", "Ir", "Ir", "Ir"], "cartesian_positions_angstrom": [[-2.125, 3.686, -16.084], [-1.059, 7.374, -16.059], [1.6, 2.769, -16.067], [-1.596, 5.529, -14.668], [-3.985, 4.145, -14.672], [1.096, 0.93, -14.596], [-0.259, 3.245, -14.636], [3.454, 2.293, -14.592], [2.112, 4.612, -14.62], [-3.396, 5.886, -13.307], [0.212, 5.158, -13.323], [-0.249, 0.472, -12.858], [-1.316, 2.312, -12.879], [-3.202, 5.568, -10.881], [0.035, 5.484, -10.886], [-1.612, 2.776, -10.659], [-1.588, 8.261, -10.648], [-1.568, 6.398, -10.137], [-3.214, 3.723, -10.138], [1.594, 2.759, -10.392], [-4.769, 6.432, -10.028], [-0.004, 3.694, -10.035], [3.186, 3.682, -9.973], [-1.589, 6.417, -8.159], [-3.207, 3.697, -8.16], [-0.014, 3.703, -8.063], [-4.769, 6.42, -8.06], [3.199, 3.688, -8.025], [1.584, 2.755, -7.456], [0.004, 5.538, -7.474], [-3.171, 5.515, -7.474], [-1.587, 8.257, -7.469], [-1.613, 2.781, -7.468], [-3.179, 5.518, -5.511], [-1.603, 2.77, -5.503], [0.002, 5.531, -5.512], [0.004, -0.013, -5.503], [1.588, 2.758, -5.492], [-4.779, 6.436, -4.882], [-3.192, 3.684, -4.875], [-1.593, 6.438, -4.875], [3.19, 3.682, -4.886], [-0.004, 3.687, -4.882], [-4.783, 6.443, -2.917], [-3.188, 3.682, -2.917], [-1.594, 6.443, -2.917], [3.188, 3.682, -2.917], [0.0, 3.682, -2.917], [-3.188, 5.522, -2.277], [-1.594, 2.761, -2.277], [0.0, 5.522, -2.277], [0.0, 0.0, -2.277], [1.594, 2.761, -2.277], [-3.188, 5.522, -0.32], [-1.594, 2.761, -0.32], [0.0, 5.522, -0.32], [0.0, 0.0, -0.32], [1.594, 2.761, -0.32], [-4.783, 6.443, 0.32], [-3.188, 3.682, 0.32], [-1.594, 6.443, 0.32], [3.188, 3.682, 0.32], [0.0, 3.682, 0.32], [-4.783, 6.443, 2.277], [-3.188, 3.682, 2.277], [-1.594, 6.443, 2.277], [3.188, 3.682, 2.277], [0.0, 3.682, 2.277], [-3.188, 5.522, 2.917], [-1.594, 2.761, 2.917], [0.0, 5.522, 2.917], [0.0, 0.0, 2.917], [1.594, 2.761, 2.917], [-3.19, 5.522, 4.866], [-1.595, 2.766, 4.886], [-0.006, 5.529, 4.878], [0.002, -0.008, 4.878], [1.597, 2.759, 4.886], [-4.777, 6.427, 5.505], [-3.199, 3.695, 5.505], [-1.609, 6.435, 5.527], [3.201, 3.678, 5.486], [0.003, 3.695, 5.486], [-3.202, 3.701, 7.467], [-4.773, 6.423, 7.467], [-1.605, 6.437, 7.493], [-0.002, 3.699, 7.452], [3.201, 3.672, 7.452], [-1.612, 2.772, 7.987], [1.594, 2.741, 7.989], [-0.005, 5.557, 8.11], [-6.35, 5.502, 8.109], [-3.193, 5.52, 8.24], [1.593, 2.882, 9.94], [-1.489, 2.7, 9.936], [0.004, 5.444, 10.075], [-0.067, 0.043, 10.074], [-3.227, 5.5, 10.22], [-0.009, 3.664, 10.482], [3.167, 3.684, 10.482], [1.514, 1.031, 10.774], [-3.128, 3.555, 10.771], [-1.59, 6.448, 10.847], [1.193, 1.578, 12.405], [-2.812, 3.004, 12.403], [-1.586, 6.448, 12.572], [-0.807, 2.291, 13.498], [1.579, 3.672, 13.468], [-2.119, 4.602, 13.835], [-3.46, 6.909, 13.853], [-5.866, 5.518, 13.865], [0.26, 5.968, 13.857], [-0.218, 4.033, 15.098], [3.378, 3.316, 15.1], [-3.988, 5.068, 15.287], [-2.106, 4.599, 16.624], [1.579, 3.671, 16.561], [-5.85, 5.53, 16.676], [-0.808, 2.289, 16.563], [-3.442, 6.92, 16.665], [0.263, 5.97, 16.64], [-1.593, 6.445, 18.037], [-2.657, 2.758, 17.998], [1.066, 1.839, 18.021], [0.266, 5.985, 19.431], [-0.801, 2.301, 19.433], [-3.454, 6.908, 19.484], [1.596, 3.687, 19.427], [-5.853, 5.523, 19.487], [-2.13, 4.601, 19.415]]}}, {"contact_face": "(111)", "contact_strains_percent": [-6.1, -6.1], "area_angstrom2": 35.2, "formula": "Ga36Ir24N36P15", "electron_barrier_eV": 1.52, "hole_barrier_eV": 1.63, "interface_energy_J_per_m2": 1.23, "rough_electron_barrier_at_the_opposite_face_eV": 0.9, "k_mesh": [6, 6, 1], "largest_force_eV_per_angstrom": 0.062, "relaxation_settled": true, "thickest_mixed_layer_angstrom": 0.0, "contact_atoms": 39, "contact_atoms_over_3.6_angstrom_from_the_semiconductors": 28, "structure_from_the_learned_potential": {"lattice_angstrom": [[6.377, 0.0, 0.0], [3.188, 5.523, 0.0], [-2.592, 0.962, 39.852]], "species": ["Ir", "Ir", "Ir", "Ir", "Ir", "P", "Ir", "P", "P", "Ga", "Ga", "Ga", "Ga", "N", "N", "N", "N", "Ga", "Ga", "Ga", "Ga", "N", "N", "N", "N", "Ga", "Ga", "Ga", "Ga", "N", "N", "N", "N", "Ga", "Ga", "Ga", "Ga", "N", "N", "N", "N", "Ga", "Ga", "Ga", "Ga", "N", "N", "N", "N", "Ga", "Ga", "Ga", "Ga", "N", "N", "N", "N", "Ga", "Ga", "Ga", "Ga", "N", "N", "N", "N", "Ga", "Ga", "Ga", "Ga", "N", "N", "N", "N", "Ga", "Ga", "Ga", "Ga", "N", "N", "N", "N", "P", "P", "Ir", "P", "Ir", "Ir", "Ir", "Ir", "Ir", "P", "P", "P", "Ir", "Ir", "Ir", "Ir", "Ir", "Ir", "P", "P", "P", "Ir", "Ir", "Ir", "Ir", "Ir", "Ir", "P", "P", "P"], "cartesian_positions_angstrom": [[4.279, -0.045, -15.768], [7.319, 1.724, -15.571], [4.112, 3.688, -15.569], [6.326, 3.84, -13.957], [3.124, 1.551, -13.898], [4.735, -0.063, -13.505], [0.574, -0.048, -13.347], [4.341, 3.254, -12.966], [7.509, 2.175, -12.918], [3.257, 5.497, -10.865], [4.74, 2.782, -10.69], [7.946, 2.737, -10.669], [3.21, 0.007, -10.515], [4.837, 0.918, -10.128], [3.134, 3.692, -10.046], [6.355, 3.683, -10.051], [1.609, 0.892, -10.017], [3.17, 3.686, -8.097], [4.811, 0.92, -8.11], [1.591, 0.911, -8.063], [6.371, 3.673, -8.067], [3.207, 0.001, -7.482], [4.77, 2.756, -7.482], [7.963, 2.754, -7.461], [9.565, 5.517, -7.459], [-0.0, -0.002, -5.498], [1.594, 2.76, -5.498], [3.196, 0.001, -5.504], [4.778, 2.759, -5.508], [4.784, 0.921, -4.879], [6.373, 3.681, -4.884], [1.597, 0.916, -4.882], [3.188, 3.68, -4.879], [4.783, 0.92, -2.917], [6.377, 3.682, -2.917], [1.594, 0.92, -2.917], [3.188, 3.682, -2.917], [0.0, 0.0, -2.277], [1.594, 2.761, -2.277], [3.188, 0.0, -2.277], [4.783, 2.761, -2.277], [0.0, 0.0, -0.32], [1.594, 2.761, -0.32], [3.188, 0.0, -0.32], [4.783, 2.761, -0.32], [4.783, 0.92, 0.32], [6.377, 3.682, 0.32], [1.594, 0.92, 0.32], [3.188, 3.682, 0.32], [4.783, 0.92, 2.277], [6.377, 3.682, 2.277], [1.594, 0.92, 2.277], [3.188, 3.682, 2.277], [0.0, 0.0, 2.917], [1.594, 2.761, 2.917], [3.188, 0.0, 2.917], [4.783, 2.761, 2.917], [-0.0, 0.002, 4.869], [1.603, 2.766, 4.874], [3.188, 0.001, 4.864], [4.778, 2.764, 4.869], [4.778, 0.92, 5.512], [6.374, 3.683, 5.496], [1.596, 0.919, 5.506], [3.194, 3.691, 5.524], [6.376, 3.669, 7.436], [1.587, 0.923, 7.455], [4.782, 0.919, 7.462], [3.2, 3.708, 7.492], [7.967, 2.764, 8.046], [4.8, 2.75, 8.101], [6.372, 0.042, 8.127], [6.37, 5.5, 8.121], [1.69, 2.783, 9.977], [6.316, 5.481, 10.058], [4.727, 2.783, 10.057], [6.39, 0.021, 10.12], [3.2, 3.728, 10.522], [1.622, 0.989, 10.692], [6.409, 3.592, 10.745], [4.695, 0.92, 10.778], [6.636, 3.231, 12.445], [4.247, 0.941, 12.473], [1.93, 1.536, 12.839], [4.016, 5.133, 13.22], [8.141, 4.569, 13.551], [4.659, 2.909, 13.558], [6.97, 2.648, 15.189], [3.582, 0.937, 15.196], [3.76, 4.691, 15.416], [7.917, 4.591, 16.015], [1.598, 0.938, 16.398], [4.783, 2.722, 16.039], [5.743, 0.918, 17.103], [2.661, 2.808, 17.11], [5.887, 4.512, 17.091], [7.939, 4.599, 18.855], [1.599, 0.894, 18.801], [4.755, 2.753, 18.85], [5.819, 0.911, 19.719], [2.643, 2.784, 19.747], [5.834, 4.558, 19.782], [6.905, 2.711, 20.651], [3.706, 4.624, 20.654], [3.683, 0.918, 20.684], [5.861, 0.907, 22.396], [2.623, 2.826, 22.387], [5.809, 4.523, 22.38], [6.875, 2.765, 23.415], [3.687, 4.577, 23.423], [3.734, 0.913, 23.138]]}, "structure_relaxed_in_r2scan": {"lattice_angstrom": [[6.377, 0.0, 0.0], [3.188, 5.523, 0.0], [-2.649, 1.02, 39.886]], "species": ["Ir", "Ir", "Ir", "Ir", "Ir", "P", "Ir", "P", "P", "Ga", "Ga", "Ga", "Ga", "N", "N", "N", "N", "Ga", "Ga", "Ga", "Ga", "N", "N", "N", "N", "Ga", "Ga", "Ga", "Ga", "N", "N", "N", "N", "Ga", "Ga", "Ga", "Ga", "N", "N", "N", "N", "Ga", "Ga", "Ga", "Ga", "N", "N", "N", "N", "Ga", "Ga", "Ga", "Ga", "N", "N", "N", "N", "Ga", "Ga", "Ga", "Ga", "N", "N", "N", "N", "Ga", "Ga", "Ga", "Ga", "N", "N", "N", "N", "Ga", "Ga", "Ga", "Ga", "N", "N", "N", "N", "P", "P", "Ir", "P", "Ir", "Ir", "Ir", "Ir", "Ir", "P", "P", "P", "Ir", "Ir", "Ir", "Ir", "Ir", "Ir", "P", "P", "P", "Ir", "Ir", "Ir", "Ir", "Ir", "Ir", "P", "P", "P"], "cartesian_positions_angstrom": [[4.459, -0.014, -15.62], [7.304, 1.719, -15.53], [4.094, 3.725, -15.544], [6.293, 3.838, -13.901], [3.081, 1.594, -13.827], [4.545, -0.053, -13.254], [0.389, -0.034, -13.382], [4.288, 3.313, -12.951], [7.446, 2.157, -12.911], [3.246, 5.508, -10.841], [4.733, 2.801, -10.686], [7.925, 2.72, -10.663], [3.244, 0.009, -10.641], [4.839, 0.945, -10.094], [3.116, 3.693, -10.045], [6.35, 3.697, -10.045], [1.632, 0.873, -10.029], [3.161, 3.69, -8.104], [4.803, 0.926, -8.115], [1.6, 0.902, -8.084], [6.366, 3.687, -8.084], [3.209, 0.005, -7.462], [4.767, 2.766, -7.474], [7.956, 2.751, -7.464], [9.565, 5.522, -7.456], [0.001, 0.002, -5.503], [1.591, 2.76, -5.508], [3.198, 0.004, -5.505], [4.78, 2.763, -5.512], [4.787, 0.926, -4.871], [6.375, 3.684, -4.876], [1.599, 0.92, -4.874], [3.186, 3.682, -4.876], [4.783, 0.92, -2.917], [6.377, 3.682, -2.917], [1.594, 0.92, -2.917], [3.188, 3.682, -2.917], [0.0, 0.0, -2.277], [1.594, 2.761, -2.277], [3.188, 0.0, -2.277], [4.783, 2.761, -2.277], [0.0, 0.0, -0.32], [1.594, 2.761, -0.32], [3.188, 0.0, -0.32], [4.783, 2.761, -0.32], [4.783, 0.92, 0.32], [6.377, 3.682, 0.32], [1.594, 0.92, 0.32], [3.188, 3.682, 0.32], [4.783, 0.92, 2.277], [6.377, 3.682, 2.277], [1.594, 0.92, 2.277], [3.188, 3.682, 2.277], [0.0, 0.0, 2.917], [1.594, 2.761, 2.917], [3.188, 0.0, 2.917], [4.783, 2.761, 2.917], [0.001, -0.001, 4.874], [1.606, 2.763, 4.88], [3.189, -0.002, 4.866], [4.779, 2.762, 4.874], [4.778, 0.918, 5.508], [6.378, 3.68, 5.492], [1.599, 0.916, 5.503], [3.196, 3.69, 5.524], [6.376, 3.659, 7.438], [1.586, 0.915, 7.456], [4.779, 0.915, 7.464], [3.2, 3.704, 7.502], [7.97, 2.756, 8.043], [4.799, 2.746, 8.1], [6.368, 0.038, 8.124], [6.37, 5.492, 8.117], [1.695, 2.765, 9.983], [6.318, 5.466, 10.059], [4.728, 2.781, 10.064], [6.385, 0.013, 10.125], [3.2, 3.722, 10.523], [1.625, 0.967, 10.686], [6.419, 3.574, 10.746], [4.683, 0.918, 10.768], [6.665, 3.22, 12.448], [4.244, 0.969, 12.465], [1.915, 1.474, 12.828], [3.98, 5.069, 13.162], [8.114, 4.618, 13.547], [4.71, 2.918, 13.557], [7.012, 2.614, 15.192], [3.553, 0.977, 15.188], [3.798, 4.81, 15.388], [7.939, 4.62, 15.959], [1.634, 0.975, 16.512], [4.79, 2.778, 16.004], [5.717, 0.952, 17.136], [2.694, 2.889, 17.088], [5.931, 4.525, 17.064], [7.892, 4.605, 18.918], [1.698, 0.95, 18.857], [4.73, 2.882, 18.91], [5.826, 0.986, 19.527], [2.649, 2.854, 19.903], [5.833, 4.609, 19.985], [6.887, 2.692, 20.702], [3.656, 4.779, 20.683], [3.773, 0.985, 20.742], [5.916, 0.983, 22.565], [2.604, 2.94, 22.452], [5.77, 4.562, 22.45], [6.878, 2.813, 23.575], [3.686, 4.685, 23.574], [3.73, 0.99, 23.085]]}}], "notes_on_the_results": {"notes": ["the search could add or remove atoms at the chemical potentials given, as if from a reservoir, and the interface energy includes what that gained; had the two crystals been their only source, with pure elements left over, the same cells would give 1.93 J/m², or less if those elements reacted in turn"]}, "run_times": ["structure search with the learned potential PET-MAD, 2 runs (111 to 130 atoms): 606 to 831 s each on 16 vCPUs (AMD EPYC).", "r²SCAN relaxation in our DFT code, 2 runs (111 to 130 atoms): 155 to 491 s each on 16 vCPUs (AMD EPYC).", "r²SCAN single point in our DFT code (130 atoms): 643 s on 16 vCPUs (AMD EPYC).", "r²SCAN single point in our DFT code (111 atoms): 214 s on 16 vCPUs (AMD EPYC)."]}